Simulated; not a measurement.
{"formula": "MgZnO2", "space_group": "Pmc2_1", "property": "a dopant's or impurity's charge states, levels and formation energy", "of": {"defect": "interstitial H"}, "series": ["Guests between the atoms in MgZnO2 (Pmc2_1)", "H between the atoms in different crystals"], "results": {"r²SCAN": {"method": {"name": "r²SCAN supercell at one k-point, searched from several starting structures in PBEsol, corrected for its size, and set against HSE06's band edges, with the energies of the states that are stable or nearly so from a larger supercell of 160 atoms", "program": "VASP 6.6.1 for the supercells and the alignment of the band edges, and our DFT code for the host's permittivities, gap in HSE06 and competing phases, with our own scripts for the search, the relaxations and the size correction", "known_error": "As it's run here, 10 levels of interstitial hydrogen were 0.07 eV from measured ones on average, or 25% of their mean depth, and mostly too deep. The tests of the method as it's run here weren't blind: the calculation, and our rules for which values count, were refined after results on those cases had been seen, though nothing was fitted to them. With earlier builds and no larger supercell, a blind test passed our mark on hydrogen in eight semiconductors, whose depths were 0.07 eV from measured ones on average (17% of the mean depth). In wide gaps hydrogen came out deep where a shallow state is also seen. Formation energies were checked only for 8 interstitial 3d metals in Si, and were 0.43 eV (16%) from measured ones on average, and mostly too low.", "formation_energies": "They are VASP's, all lowered by 0.09 eV, which is our DFT code's difference from it on single points at a charge of +1, each with its own elements. That is because VASP's PAW files here are lighter."}, "values": {"host_band_gap_in_HSE06_eV": 3.87, "stable_charges": [1, -1], "further_charges_may_be_stable": true, "transition_levels": [{"charges": "+1/-1", "above_valence_band_eV": 3.69, "below_conduction_band_eV": 0.17}], "formation_energy_with_fermi_level_at_valence_band_top_eV": {"+1": -1.37, "-1": 6.01}, "formation_energy_with_fermi_level_in_mid_gap_eV": 0.56, "growth_for_these_energies": {"favours_the_defect": "most", "chemical_potentials_from_elements_at_0_K_eV": {"H": -0.71}, "in_equilibrium_with": ["H₂ gas at 1000 K and 1 bar"]}}, "bader_charges": {"method": "Bader's partition of r²SCAN's density in our DFT code, on VASP's structures and spins, in units of e. They are usually much smaller than formal charges.", "by_the_cell's_charge": {"+1": {"guest": 0.53, "nearest_neighbours": [{"element": "O", "count": 1, "mean_charge": -1.37, "in_the_perfect_crystal": -1.5}]}, "−1": {"guest": -0.65, "nearest_neighbours": [{"element": "Mg", "count": 2, "mean_charge": 1.73, "in_the_perfect_crystal": 1.74}, {"element": "Zn", "count": 1, "mean_charge": 1.22, "in_the_perfect_crystal": 1.27}]}}}, "second_code": {"method": "Our DFT code repeated the stable states in r²SCAN as single points on VASP's structures and spins, with its own PAW files and its own energies of the elements. It then searched each for a lower electronic state, with the spin free and the atoms held. The structures, the band edges, any change in a larger supercell and any hydrogen-like estimate are taken from the first calculation, so those aren't checked.", "levels_above_valence_band": {"(+1/−1)": {"VASP_eV": 3.69, "dft_eV": 3.73, "difference_as_percent_of_the_gap": 1.0}}, "formation_energy_from_the_elements_in_mid_gap": {"VASP_eV": -0.07, "dft_eV": -0.15}, "search_by_charge": {"+1": "It found no state more than 0.05 eV lower.", "−1": "It found no state more than 0.05 eV lower."}}}, "HSE06": {"method": {"name": "HSE06 supercell at one k-point, with the atoms relaxed from where r²SCAN left them after a search in PBEsol, and corrected for its size, with r²SCAN's changes of energy in a larger supercell of 160 atoms", "program": "Our DFT code, after the semilocal runs in VASP 6.6.1, with our own scripts for the search, the relaxations and the size correction", "known_error": "As it's run here, 10 levels of interstitial hydrogen were 0.06 eV from measured ones on average, or 23% of their mean depth. The tests of the method as it's run here weren't blind: the calculation, and our rules for which values count, were refined after results on those cases had been seen, though nothing was fitted to them. With an earlier build of VASP, no larger supercell and the atoms held, a blind test passed our mark on hydrogen in eight semiconductors, whose depths were 0.09 eV from measured ones on average (20% of the mean depth). In wide gaps hydrogen came out deep where a shallow state is also seen."}, "values": {"host_band_gap_eV": 3.87, "stable_charges": [1, 0], "transition_levels": [{"charges": "+1/0", "rests_on": "a hydrogen-like model with r²SCAN's band mass", "above_valence_band_eV": 3.78, "below_conduction_band_eV": 0.08, "kind": "shallow donor"}]}}, "DD-RSH-CAM": {"method": {"name": "DD-RSH-CAM supercell at one k-point, with the atoms relaxed from where r²SCAN left them after a search in PBEsol, and corrected for its size, with r²SCAN's changes of energy in a larger supercell of 160 atoms", "program": "Our DFT code, after the semilocal runs in VASP 6.6.1, with our own scripts for the search, the relaxations and the size correction", "known_error": "As it's run here, 10 levels of interstitial hydrogen were 0.18 eV from measured ones on average, or 67% of their mean depth, and mostly too deep. We count that as a miss. The tests of the method as it's run here weren't blind: the calculation, and our rules for which values count, were refined after results on those cases had been seen, though nothing was fitted to them. With an earlier build of VASP, no larger supercell and the atoms held, a blind test passed our mark on hydrogen in eight semiconductors, whose depths were 0.13 eV from measured ones on average (29% of the mean depth). In wide gaps hydrogen came out deep where a shallow state is also seen."}, "values": {"host_band_gap_eV": 5.73, "stable_charges": [1, -1], "transition_levels": [{"charges": "+1/-1", "above_valence_band_eV": 5.28, "below_conduction_band_eV": 0.45}]}}}, "agreement": "The functionals r²SCAN, HSE06 and DD-RSH-CAM agree that this defect can turn positive (a donor level), but not on whether it can also turn negative (an acceptor level): in r²SCAN and DD-RSH-CAM it is stable at a charge of +1 and −1; in HSE06 at +1 and 0. A level counts here however deep it is, and needn't dope the crystal. Further charges may be stable in r²SCAN. The one level that can be compared is (+1/−1): r²SCAN and DD-RSH-CAM put it 95% and 92% of the way up their gaps, and differ by 3% of the gap. These results aren't independent: the hybrids start from r²SCAN's structures and spins, or from each other's, and try no other charge, and r²SCAN takes HSE06's band edges.", "formation_energy_from_the_elements_in_mid_gap": {"about": "The guest comes from its element at 0 K, and any atom that it replaces returns to its own, so no compound limits their chemical potentials. The Fermi level is in the middle of HSE06's gap, and each method has its own lowest charge there. The elements have r²SCAN's structures and magnetic orders in each method, but for weak moments and moves worth under 0.05 eV, and any change that r²SCAN found in a larger supercell is added in each. Unless it's noted otherwise, the r²SCAN and rev-vdW-DF2 values are VASP's, shifted by our DFT code's difference from it on single points in r²SCAN. The HSE06 value comes from the same code and supercells as its levels, with no dispersion forces. The rev-vdW-DF2 value comes from single points in VASP on r²SCAN's structures and spins, at each charge within 0.5 eV of the lowest in r²SCAN. HSE06's and rev-vdW-DF2's formation energies haven't been checked against measurements.", "r²SCAN": {"program": "VASP, shifted towards our DFT code", "charge": 1, "energy_eV": -0.15}, "HSE06": {"program": "our DFT code", "charge": 1, "energy_eV": -0.21, "by_charge_with_fermi_level_at_valence_band_top_eV": {"+1": -2.14}}, "rev-vdW-DF2": {"program": "VASP, shifted towards our DFT code", "charge": 1, "energy_eV": -0.07}, "agreement": {"on_the_sign": "too near zero to tell", "spread_eV": 0.14, "spread_as_percent_of_the_mean_size": 98}}, "explaining_quantities": {"about": "These are for the first supercell, and the charges that came out stable, except those whose energy is only an estimate. Each functional relaxes from the last one's structure, and stops once it's predicted to gain under 8 meV more (16 in r²SCAN, after its first step), so distances may be a few hundredths of an Å off its own minimum, or still the last one's. One k-point can split bonds that should be equal, by as much as 6% for a soft centre in a narrow gap, and so a splitting of that size doesn't show a real distortion. A guest's move off its site may be false too. Orbitals are Kohn–Sham ones at the supercell's one k-point, which misses the band edges, and count from that functional's own valence-band top with no correction for the cell's charge, so they aren't transition levels. The nearest atoms needn't all be bonded.", "host_band_edges_on_r²SCAN's_structure_with_the_mean_potentials_aligned": {"r²SCAN": {"valence_band_top_eV": 0.0, "conduction_band_bottom_eV": 2.66}, "HSE06": {"valence_band_top_eV": -0.92, "conduction_band_bottom_eV": 2.95}}, "host_static_permittivity_in_r²SCAN_principal_values": [6.5, 6.9, 7.7], "r²SCAN": {"moments_and_shares": "within VASP's atomic spheres", "by_charge": {"+1": {"nearest_atoms_Å": {"O": [0.96], "Zn": [2.04, 2.34], "Mg": [2.45]}, "largest_move_of_a_host_atom_Å": 0.78, "the_cell's_moment_μB": 0, "highest_filled_orbital": {"eV": -0.1, "percent_on_the_guest": 0}, "lowest_empty_orbital": {"eV": 3.35, "percent_on_the_guest": 1}}, "-1": {"nearest_atoms_Å": {"Zn": [1.74], "Mg": [1.95, 1.95], "O": [2.36]}, "largest_move_of_a_host_atom_Å": 0.2, "the_cell's_moment_μB": 0, "highest_filled_orbital": {"eV": 1.44, "percent_on_the_guest": 22}, "lowest_empty_orbital": {"eV": 3.75, "percent_on_the_guest": 2}}}}, "HSE06": {"moments_and_shares": "Hirshfeld's and Voronoi's, in our DFT code", "by_charge": {"+1": {"nearest_atoms_Å": {"O": [0.96], "Zn": [2.07, 2.33], "Mg": [2.45]}, "largest_move_of_a_host_atom_Å": 0.78, "the_cell's_moment_μB": 0, "highest_filled_orbital": {"eV": -0.1, "percent_on_the_guest": 0}, "lowest_empty_orbital": {"eV": 4.6, "percent_on_the_guest": 3}}}}, "DD-RSH-CAM": {"moments_and_shares": "Hirshfeld's and Voronoi's, in our DFT code", "by_charge": {"+1": {"nearest_atoms_Å": {"O": [0.94], "Zn": [2.13, 2.31], "Mg": [2.44]}, "largest_move_of_a_host_atom_Å": 0.8, "the_cell's_moment_μB": 0, "highest_filled_orbital": {"eV": -0.15, "percent_on_the_guest": 0}, "lowest_empty_orbital": {"eV": 6.48, "percent_on_the_guest": 3}}, "-1": {"nearest_atoms_Å": {"Zn": [1.79], "Mg": [1.93, 1.93], "O": [2.36]}, "largest_move_of_a_host_atom_Å": 0.18, "the_cell's_moment_μB": 0, "highest_filled_orbital": {"eV": 2.23, "percent_on_the_guest": 44}, "lowest_empty_orbital": {"eV": 6.86, "percent_on_the_guest": 2}}}}}, "structure": {"host": {"relaxed_in": "r²SCAN", "relaxed_by": "our DFT code", "cell": {"a": 3.265, "b": 5.614, "c": 5.153}, "sites": [["Mg", "2a", 0, 0.1706, 0], ["Zn", "2b", 0.5, 0.333, 0.5002], ["O", "2a", 0, 0.1638, 0.6163], ["O", "2b", 0.5, 0.3324, 0.1146]], "starting_structure": "an ordered model of a disordered alloy, made by putting other elements into a structure from the Materials Project or the Crystallography Open Database and relaxing it with the learned potential PET-OMat"}, "defect_in_r²SCAN": {"supercell_vectors_Å": [[-6.529, 5.614, 5.153], [-6.529, 5.614, -5.153], [-6.529, -5.614, 5.153]], "the_16_nearest_atoms_from_the_guest_by_charge_Å": {"+1": [["O", 0.06, -0.18, -0.95], ["Zn", 0.09, -0.25, 2.02], ["Zn", 0.08, 1.82, -1.46], ["Mg", -1.62, -1.17, -1.43], ["O", 0.08, 1.66, 1.84], ["Mg", 1.76, -1.16, -1.4], ["O", -1.58, -1.19, 1.92], ["O", 1.75, -1.19, 1.93], ["O", -1.55, 2.62, -0.74], ["O", 1.7, 2.62, -0.74], ["Mg", -1.56, 2.58, 1.24], ["O", -3.17, -0.23, -0.75], ["Mg", 1.71, 2.57, 1.24], ["O", 3.32, -0.23, -0.74], ["Zn", -3.18, -0.22, 1.24], ["O", -1.55, -2.99, -0.73]], "-1": [["Zn", 0.0, -1.6, 0.68], ["Mg", 1.54, 0.96, 0.71], ["Mg", -1.54, 0.96, 0.71], ["O", 0.0, -1.92, -1.38], ["O", 1.72, 1.03, -1.3], ["O", -1.72, 1.03, -1.3], ["O", 1.75, -0.87, 1.47], ["O", -1.75, -0.87, 1.47], ["O", 0.0, 2.02, 1.41], ["Mg", 1.61, -0.89, -1.81], ["Mg", -1.61, -0.89, -1.81], ["Zn", 0.0, 1.89, -1.78], ["O", 0.0, -3.56, 1.29], ["Zn", 3.28, -1.8, 0.74], ["Zn", -3.28, -1.8, 0.74], ["Mg", -1.64, -0.87, 3.4]]}}}, "notes": {"on all the methods": ["Charges from +1 to −1 were calculated, in a supercell of 64 atoms whose images lie 10.0 Å apart. There, at one mean-value k-point, away from Γ, VASP relaxed 71 defect structures with PBEsol, and then, with r²SCAN, the best at each charge that the defect held. A relaxation stops, often at its first step in the second functional, once it is predicted to gain under 4 meV more in the first or 8 meV in the second (16 after its first step), and that gain is counted. One that runs out of steps may have up to 50 meV left. The size correction (after Kumagai and Oba) uses a static permittivity of 6.5 to 7.7 by axis. Of the structures in PBEsol, 40 began from random places, at charges of +1 and −1, and 16 of these came to no usable end. An earlier best structure at each such charge was also relaxed further in PBEsol, towards a tolerance of 0.2 meV. Where PBEsol left other forms near the best there, the lowest few were relaxed in r²SCAN too. Last, four in PBEsol began from the best structure of a nearby charge. That stage, with its finds carried to nearby charges, lowered the first supercell's own state by 0.09 eV at +1.", "Only its likeliest places and some random ones were calculated, so a lower one may have been missed.", "Only the nearest neighbours are listed, so longer bonds may be left out.", "Every value leaves out spin–orbit coupling, which in r²SCAN hardly changes the host's gap.", "The host was relaxed with its symmetry kept. On a coarser k-mesh that both codes took, VASP's gap with the supercell's PAW files differs from our DFT code's in HSE06 by −0.040 eV (−1.0%), and in DD-RSH-CAM by −0.059 eV (−1.0%). The conduction-band bottom is set by our DFT code's gap, so depths below it from VASP's cells would change by as much against VASP's own.", "DD-RSH-CAM's share of exact exchange comes from the electronic permittivity in r²SCAN, and wasn't made self-consistent. Fitted to the screening in the random-phase approximation on r²SCAN's bands, its inverse range is 1.39 Å⁻¹.", "The search can still miss a lower structure. In 91 settled defects of a random sample, twelve further random starting structures at each charge that they held lowered the least energy at some Fermi level by over 0.1 eV in 11, in r²SCAN's first supercell. The median of those falls was 0.4 eV (17% of the gap), and the largest 1.9 eV. Counting unstable charges too, 27 of 424 states fell by over 0.1 eV. This record's search had one more round than was tested there, and how often that still misses a structure wasn't measured.", "At a charge of +1, the search's last stage replaced its earlier state, for a gain of under 0.5 eV. That earlier state could still be the lower in a larger supercell or a hybrid.", "To scale any error here, 0.1 eV is 2.6% of this crystal's gap in HSE06. The tests and other runs of ours that the methods' notes cite mostly used earlier builds of the programs."], "on r²SCAN": ["Aligned by the mean electrostatic potential, HSE06's valence-band top lies 0.92 eV below r²SCAN's, and its conduction-band bottom 0.29 eV above r²SCAN's, whose gap is 2.66 eV with the supercell's settings. Unless it is said below, a deep level stays put while those edges move, so its depth changes by that edge's shift.", "With r²SCAN, VASP also relaxed the states that are stable or nearly so in a larger supercell, of 160 atoms whose images lie 13.1 Å apart, and corrected them likewise. That changed their energies by −0.05 eV at +1, 0.00 eV at 0 and −0.01 eV at −1. The results include those changes, while the structures are the first cell's. Any other charge takes the change of the nearest one that was repeated. Counting from the valence-band top, the first cell alone gave (+1/−1) at 3.68 eV.", "The level (+1/−1) takes more than one electron at once, but there the charge 0 lies 0.09 eV higher by a hydrogen-like estimate, so near that a negative U isn't shown.", "At a charge of +1, it has 1 O at 0.96 Å, and one Zn atom has moved 0.8 Å away from it. At a charge of −1, it has 1 Zn at 1.74 Å and 2 Mg at 1.95 Å.", "H₂ is taken as no richer than at 1000 K and 1 bar, and all else is at 0 K. With the Fermi level less than 1.37 eV above the valence-band top its energy is below zero, so it would form until it had pushed the Fermi level back.", "HSE06 often makes so wide a gap too narrow, by a few tenths of an eV or, in the widest, by over 2 eV, so levels may lie further from one edge or both than is given, and one just inside the true gap may be missed. The edges' error also passes into the formation energies of charged states, and of those with a shallow or localised carrier.", "The chemical potentials rest on energies at 0 K in r²SCAN, by our DFT code, of the elements, the host and any competing phases, each relaxed within its symmetry and searched for lower magnetic states in small cells. Those phases were picked from lists of known and predicted crystals by earlier calculations and learned potentials' estimates, so one may have been missed. Unmeasured cells that seem to be only the host with a little of the guest weren't counted."], "on HSE06": ["Our DFT code then relaxed the perfect cell and three of the defect's structures in HSE06, on the same lattice. The perfect cell's atoms moved by up to 0.01 Å, which gained 0.01 eV, and the defect's structures were given the same moves beforehand. The valence-band top and the gap of 3.87 eV are HSE06's by our DFT code for the crystal's own cell, whose atoms were relaxed likewise, but on a k-mesh and with its symmetry kept. That hardly changed the gap.", "At each structure's end our DFT code searched for a lower electronic state, with the net spin free. The atoms were held in that search, so it can miss a state that is lower only once they have moved. For the states that count it found none more than 0.03 eV lower.", "With r²SCAN, VASP also relaxed the states that are stable or nearly so in a larger supercell, of 160 atoms whose images lie 13.1 Å apart, and corrected them likewise. That changed their energies by −0.05 eV at +1, 0.00 eV at 0 and −0.01 eV at −1. HSE06 wasn't run in that cell, and its energies at those charges are given the same changes. Any other charge takes the change of the nearest one that was repeated.", "As the Fermi level rises through the gap, the defect's charge goes from +1 to 0. (+1/0) is shallow: no deeper state of its electron was found, and a hydrogen-like model with a calculated band mass of 0.3 free-electron masses binds it by roughly 0.084 eV. No negative state was found to be stable in the gap (though −1 misses by under 0.01 eV).", "Counting from the valence-band top, the study from r²SCAN's energies, in the same gap, has (+1/−1) at 3.69 eV.", "At a charge of +1, it has 1 O at 0.96 Å, and one Zn atom has moved 0.8 Å away from it.", "At a charge of −1 it can rearrange, but the best such structure that was found misses being stable by 0.00 eV where it comes nearest: it has 1 Zn at 1.77 Å and 2 Mg at 1.95 Å.", "The defect's own relaxation in HSE06 gained 0.01 eV at +1, 0.03 eV at 0 and 0.01 eV at −1.", "From H₂ gas at 1000 K and 1 bar, whatever else that would form, H⁺ costs −1.43 eV with the Fermi level at the valence-band top.", "A shallow level's depth isn't the hybrid's own, since the model takes the mass and permittivity that the study in r²SCAN used. HSE06 often makes so wide a gap too narrow, by a few tenths of an eV or, in the widest, by over 2 eV, so levels may lie further from one edge or both than is given, and one just inside the true gap may be missed."], "on DD-RSH-CAM": ["Our DFT code then relaxed the perfect cell and three of the defect's structures in DD-RSH-CAM, on the same lattice. The perfect cell's atoms moved by up to 0.01 Å, which gained 0.01 eV, and the defect's structures were given the same moves beforehand. The valence-band top and the gap of 5.73 eV are DD-RSH-CAM's by our DFT code for the crystal's own cell, whose atoms were relaxed likewise, but on a k-mesh and with its symmetry kept. That widened the gap by 0.01 eV. DD-RSH-CAM's share of exact exchange falls from 100% at short range to 30% at long range, which is the inverse of the crystal's electronic permittivity, and is half way between at 0.3 Å.", "At each structure's end our DFT code searched for a lower electronic state, with the net spin free. The atoms were held in that search, so it can miss a state that is lower only once they have moved. For the states that count it found none more than 0.03 eV lower.", "With r²SCAN, VASP also relaxed the states that are stable or nearly so in a larger supercell, of 160 atoms whose images lie 13.1 Å apart, and corrected them likewise. That changed their energies by −0.05 eV at +1, 0.00 eV at 0 and −0.01 eV at −1. DD-RSH-CAM wasn't run in that cell, and its energies at those charges are given the same changes. Any other charge takes the change of the nearest one that was repeated.", "As the Fermi level rises through the gap, the defect's charge goes from +1 to −1. (+1/−1) lies 5.28 eV above the valence-band top and 0.45 eV below the conduction-band bottom. It takes more than one electron at once (negative U), and there the charge 0 lies 0.37 eV higher by a hydrogen-like estimate.", "Counting from the valence-band top, the study from r²SCAN's energies, in HSE06's gap of 3.9 eV, has (+1/−1) at 3.69 eV. That puts (+1/−1) 0.17 eV below HSE06's conduction-band bottom.", "At a charge of +1, it has 1 O at 0.94 Å, and one Zn atom has moved 0.8 Å away from it. At a charge of −1, it has 1 Zn at 1.79 Å and 2 Mg at 1.93 Å.", "The defect's own relaxation in DD-RSH-CAM gained 0.03 eV at +1, 0.08 eV at 0 and 0.02 eV at −1.", "From H₂ gas at 1000 K and 1 bar, whatever else that would form, H⁺ costs −2.96 eV with the Fermi level at the valence-band top.", "In our tests on oxides of Zn, Cd or main-group metals, DD-RSH-CAM's gap was usually wider than the measured one, in nine of them by 0.7 eV on average. So this gap may be too wide, and levels may lie nearer one edge or both than is given."]}, "run_times": ["HSE06 single point, with a search for lower states, in our DFT code (64 atoms): 159 s on 8 vCPUs (AMD EPYC).", "HSE06 relaxation, with a search for lower states, in our DFT code, 4 runs (64 to 65 atoms): 133 to 323 s each on 8 vCPUs (AMD EPYC, Intel Xeon).", "HSE06 band edges of the host in our DFT code (8 atoms): 12 s on 16 vCPUs (AMD EPYC).", "HSE06 relaxation of the host's own cell in our DFT code (8 atoms): 16 s on 8 vCPUs (AMD EPYC).", "HSE06 band edges of the host in our DFT code (8 atoms): 24 s on 8 vCPUs (AMD EPYC).", "DD-RSH-CAM single point, with a search for lower states, in our DFT code (64 atoms): 240 s on 8 vCPUs (AMD EPYC).", "DD-RSH-CAM relaxation, with a search for lower states, in our DFT code, 4 runs (64 to 65 atoms): 191 to 787 s each on 8 vCPUs (AMD EPYC, Intel Xeon).", "DD-RSH-CAM band edges of the host in our DFT code (8 atoms): 14 s on 16 vCPUs (AMD EPYC).", "DD-RSH-CAM relaxation of the host's own cell in our DFT code (8 atoms): 81 s on 8 vCPUs (Intel Xeon).", "DD-RSH-CAM band edges of the host in our DFT code (8 atoms): 54 s on 8 vCPUs (Intel Xeon).", "HSE06 single point of a reference in our DFT code (2 atoms): 5 s on 8 vCPUs (AMD EPYC).", "DD-RSH-CAM single point of a reference in our DFT code (2 atoms): 10 s on 8 vCPUs (AMD EPYC).", "r²SCAN single point, with a search for lower states, in our DFT code, 3 runs (64 to 65 atoms): 29 to 47 s each on 8 vCPUs (AMD EPYC, Intel Xeon).", "r²SCAN single point of a reference in our DFT code (2 atoms): 4 s on 8 vCPUs (AMD EPYC)."]}